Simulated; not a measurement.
{"formula": "HfRuPdGa", "space_group": "I-4m2", "property": "Mössbauer parameters", "of": {"nucleus": "99Ru"}, "method": {"name": "r²SCAN", "program": "dft", "known_error": "In our tests its isomer shifts missed 11 measured ones by 0.06 mm/s on average, of a range of 1.9."}, "notes": ["The parameters are for atoms at rest. Velocities are for the γ ray of 89.4 keV. The coupling is eQVzz, for the excited level's tabulated quadrupole moment Q of +231 mb (Stone, IAEA, INDC(NDS)-0833, 2021).", "The isomer shift is against Ru metal, from the density at the nucleus by a straight line that is fitted to the measured shifts of 11 sites. Four of those are complex ions, which we calculated in salts of our own choice. We haven't compared this nucleus's calculated couplings with measured ones.", "Spin–orbit coupling is left out, which can move the gradients at and beside Hf. In our tests it moved some heavy elements' by next to nothing, and Bi's in Bi₂Se₃ by over half."], "structure": {"cell": {"a": 4.225, "c": 6.983}, "sites": [["Hf", "2a", 0, 0, 0], ["Ru", "2c", 0, 0.5, 0.25], ["Pd", "2d", 0, 0.5, 0.75], ["Ga", "2b", 0, 0, 0.5]], "relaxed_in": "r²SCAN", "starting_structure": "a calculated one from the Alexandria database"}, "values": {"sites": {"Ru": {"isomer_shift_mm_per_s": -0.38, "quadrupole_coupling_mm_per_s": 0.2, "Vzz_1e21_V_per_m2": 2.53, "asymmetry": 0, "Vzz_axis": "along c"}}}, "ground_state": {"method": "r²SCAN", "program": "dft", "energy_above_hull_meV_per_atom": 68, "magnetic_order": "none"}, "notes_on_the_results": {"notes": ["By Löwdin's projections, Ru's d orbitals hold 7.53 electrons, and dxy + dx²−y² − (dxz + dyz)/2 − dz² is −0.02, with z along the axis of Vzz. These counts move charge from anions to cations, so they compare only between sites with like neighbours, and to about 0.03 electron. A positive imbalance makes Vzz more positive, but uneven p orbitals, which aren't counted, often outweigh it."]}, "run_times": {"this_property": ["r²SCAN single point with electric field gradients (4 atoms, 16,384 k-points): 26 s on 16 vCPUs (AMD EPYC).", "r²SCAN single point with electric field gradients (4 atoms, 19×19×19 k-mesh): 50 s on 4 vCPUs (AMD EPYC).", "r²SCAN single point (4 atoms, 3,456 k-points): 24 s on 4 vCPUs (AMD EPYC).", "Together these used 12 vCPU-minutes."]}}